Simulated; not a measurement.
{"material": "amorphous SiO₂/largely crystalline HfO₂ with an oxide layer of 75% Nb and 25% Ac", "family": "dipole layers between amorphous silica and largely crystalline hafnia", "design": {"dopant": "Ac", "codopant": "Nb", "share": 75}, "added_cations_1e14_per_cm2": {"Ac": 1.81, "Nb": 5.44}, "method": "Learned potentials made this structure. NEP89 quenched the two films, and PET-MAD relaxed them, and then, with every mass set to 25 u, melted the middle of the stack at 5000 K, held it at 3200 K for 4.5 ps, cooled it to 1400 K in 9 ps and then to 100 K, and relaxed it. r²SCAN at 500 eV (PAW, Γ point, dipole correction) then relaxed it for up to 12 steps, towards 0.12 eV/Å. Atoms tagged 0 stayed where the potentials put them, and those tagged 2 moved as one body. The undoped stacks' and crystalline oxides' values were calculated beforehand in the DFT code, with the same PAW files. A threshold shift is the vacuum step of a blank, which is the same stack with a layer of HfO₂, less this stack's.", "check_against_measurements": "This method missed its check: for six elements, differences between mean shifts were 0.32 V off, where 0.25 was allowed and predicting no change gives 0.44. That supports a large change's direction, and not its size. The other quantities are unchecked. No measured shift was compared for Ac. No measured shift was compared for Nb.", "limits": "There is no silicon channel, gate metal or fixed charge, and the layer was put at the interface by hand. The potentials have no explicit long-range electrostatics. PET-MAD's energies favour large dipoles more than r²SCAN's do, so it probably exaggerates differences between layers. The slab's free faces can set its gap. The melt's height is fixed by an assumed volume for each oxide, which the added thickness mostly repeats.", "note": "This is one small glass. Its step scatters from glass to glass by 0.6 to 1.2 V, depending on the layer, so only the mean of many is a prediction. A state's shares are as the DFT code divides it among the atoms, and another division would give other shares.", "zero_of_the_shifts": "The blank only adds HfO₂ to HfO₂, which should shift nothing, yet its vacuum step lies 0.26 ± 0.05 V from that of the stack with no layer, for an unknown cause. So the zero of these shifts is unsure by about that much, and those from the blank were mostly more negative than the measured ones. This layer's mean shift is negative from the blank and positive from the stack with no layer, so the calculation doesn't show which way it moves a threshold.", "threshold_shift_of_all_cells_V": {"mean": -0.181, "standard_error": 0.074, "cells": 128, "mean_from_the_stack_with_no_layer": 0.084}, "r2SCAN": {"vacuum_step_hafnia_less_silica_eV": 1.327, "slab_gap_eV": 2.049, "highest_filled_state_shares": {"O": 0.95, "Si": 0.0, "Hf": 0.05, "Ac": 0.0, "Nb": 0.0}, "lowest_empty_state_shares": {"O": 0.55, "Si": 0.45, "Hf": 0.0, "Ac": 0.0, "Nb": 0.0}, "threshold_shift_V": -2.915, "largest_force_left_eV_per_angstrom": 0.058, "dopants": {"Ac": {"effective_coordination_number": 6.08, "oxygen_bond_angstrom": 2.504, "share_of_its_oxygens_on_Si": 0.15, "share_of_its_oxygens_on_Hf": 0.46}, "Nb": {"effective_coordination_number": 4.87, "oxygen_bond_angstrom": 1.93, "share_of_its_oxygens_on_Si": 0.21, "share_of_its_oxygens_on_Hf": 0.59}}, "Si_O_Si_bridges": 41, "oxygens_on_one_Si": 13, "O_O_bonds": 0}, "structure_from_the_learned_potentials": {"cell_angstrom": [10.5, 10.5, 30.0], "elements": "O Si O O Si O O O O O O O Si Si O O Si Si O O Si O O O O O O Si Si O Si Si O Si Si Si O Si O O O Si Si O O O O O Si Si O O Si Si O O O O O O Si O O O O Si O O O O Si O O O O Hf O O Hf O O O O O O O Hf O O O O O O Hf O O O O Hf O O O Hf Hf O O Hf Hf O O O O O O O O Hf O Hf O Hf Hf O Hf O Hf O Hf O Hf Hf O Hf O O Hf O Hf Hf O O Hf O Hf O Ac O Nb O O O O O O O Nb Nb O O O O Nb O O Ac Nb O O Nb O", "tags": "11101010001001110000010010011111101100010101111100010010000101001011001012222211221111222121212211221211112221111112122212222121211121212221121111111111111111111111111111", "positions_angstrom": [[3.102, 3.271, 10.303], [0.493, 7.178, 13.05], [5.579, 7.999, 12.788], [10.174, 3.996, 5.292], [5.737, 1.827, 13.215], [6.128, 1.006, 5.77], [7.015, 1.229, 12.366], [4.032, 7.667, 8.393], [0.287, 7.834, 7.608], [8.171, 8.088, 7.957], [6.18, 2.381, 14.672], [9.475, 1.37, 5.683], [5.433, 10.312, 6.664], [4.709, 3.026, 10.638], [9.948, 8.753, 9.91], [9.504, 0.394, 11.67], [9.619, 8.668, 8.357], [2.504, 10.096, 6.925], [2.319, 4.42, 5.67], [2.261, 8.677, 6.123], [0.765, 8.012, 6.063], [6.711, 6.766, 9.972], [1.303, 0.606, 6.552], [10.314, 9.224, 5.452], [8.132, 8.702, 11.76], [5.412, 8.695, 6.346], [7.575, 3.194, 5.594], [2.244, 4.269, 9.308], [2.849, 6.567, 11.224], [5.555, 4.331, 10.125], [4.732, 7.636, 14.152], [8.318, 1.516, 11.428], [0.546, 3.954, 9.477], [4.936, 7.294, 7.089], [5.886, 5.709, 10.943], [0.035, 7.059, 16.095], [6.409, 2.52, 7.896], [6.594, 1.3, 8.957], [6.242, 6.45, 7.536], [9.928, 6.08, 12.579], [8.523, 5.543, 8.516], [9.586, 9.282, 11.409], [10.264, 0.127, 6.337], [7.921, 1.223, 9.838], [0.089, 2.588, 14.834], [1.898, 6.512, 12.491], [10.455, 5.484, 15.834], [3.236, 8.245, 13.797], [9.132, 2.937, 6.0], [0.816, 5.0, 5.924], [6.099, 10.469, 8.147], [2.749, 8.199, 10.715], [6.217, 2.586, 6.271], [9.75, 4.507, 8.389], [0.435, 7.674, 14.61], [9.269, 3.171, 7.604], [0.504, 5.069, 7.522], [4.152, 6.164, 6.212], [0.719, 6.55, 5.36], [4.957, 6.275, 14.875], [3.755, 4.588, 6.443], [4.959, 2.898, 12.245], [2.544, 9.824, 8.518], [3.454, 4.271, 8.007], [0.237, 8.622, 12.318], [7.463, 6.754, 8.529], [8.802, 3.017, 11.7], [4.65, 0.634, 13.416], [3.888, 0.28, 6.523], [4.923, 3.544, 5.944], [3.055, 8.532, 9.236], [9.679, 10.195, 7.799], [5.391, 8.912, 15.041], [2.737, 2.409, 22.688], [0.011, 2.4, 22.883], [4.141, 7.65, 23.178], [2.769, 0.652, 24.639], [8.021, 0.652, 24.64], [10.193, 0.527, 19.198], [3.695, 0.097, 18.4], [0.005, 5.897, 22.887], [8.015, 4.151, 24.654], [6.644, 4.11, 20.728], [6.4, 5.837, 18.931], [8.772, 9.426, 18.97], [9.108, 5.828, 19.026], [9.388, 4.147, 23.179], [2.765, 4.149, 24.649], [0.33, 0.646, 24.698], [1.671, 0.215, 13.682], [2.729, 5.895, 22.691], [6.22, 7.908, 17.457], [7.978, 5.895, 22.693], [5.288, 4.107, 19.16], [7.988, 2.411, 22.693], [0.012, 9.395, 22.879], [4.047, 0.874, 21.016], [9.141, 4.187, 21.067], [1.479, 2.4, 24.271], [8.018, 7.648, 24.644], [9.11, 7.658, 20.905], [5.577, 7.655, 24.708], [8.557, 4.699, 12.793], [5.092, 9.448, 17.002], [0.87, 9.187, 19.445], [9.308, 2.408, 19.222], [4.141, 4.151, 23.178], [6.73, 2.403, 24.275], [5.258, 9.4, 22.887], [0.519, 0.172, 17.314], [6.619, 0.721, 20.816], [9.2, 7.554, 16.888], [6.562, 7.593, 20.754], [1.479, 4.088, 20.549], [3.772, 7.393, 20.91], [0.327, 7.648, 24.703], [2.679, 2.436, 20.623], [5.581, 0.651, 24.701], [9.393, 7.646, 23.175], [5.574, 4.151, 24.707], [7.588, 9.39, 20.617], [4.147, 0.653, 23.175], [2.766, 7.648, 24.646], [6.725, 5.9, 24.279], [5.262, 2.404, 22.886], [7.84, 2.404, 20.604], [5.254, 5.903, 22.892], [10.365, 4.251, 19.37], [2.736, 9.398, 22.69], [10.014, 7.73, 18.926], [7.753, 5.892, 20.583], [9.117, 0.56, 21.03], [1.478, 9.396, 24.271], [1.084, 7.712, 17.184], [7.988, 9.398, 22.691], [2.095, 9.422, 17.884], [0.324, 4.147, 24.705], [9.398, 0.647, 23.173], [6.728, 9.4, 24.273], [1.078, 6.369, 19.693], [8.563, 1.787, 16.281], [1.474, 5.895, 24.275], [3.722, 8.169, 17.91], [5.137, 7.43, 19.219], [5.93, 0.794, 17.076], [10.092, 0.294, 15.099], [7.938, 7.159, 14.258], [9.759, 3.646, 16.074], [5.573, 3.871, 17.088], [4.394, 6.227, 11.397], [6.835, 5.378, 12.175], [3.942, 4.235, 21.048], [6.496, 2.328, 18.95], [2.31, 5.809, 9.896], [5.322, 1.67, 9.966], [2.687, 5.85, 20.529], [5.116, 0.882, 19.441], [7.949, 10.014, 14.41], [1.284, 1.324, 19.953], [5.773, 9.515, 19.28], [3.958, 2.544, 19.066], [6.76, 2.438, 16.549], [3.122, 10.05, 16.021], [3.818, 5.672, 19.003], [6.977, 5.997, 16.266], [3.248, 10.102, 14.178], [8.362, 4.289, 14.627], [8.076, 3.945, 17.131], [7.278, 8.612, 13.472], [0.411, 3.603, 17.577]]}, "structure_after_r2SCAN": {"cell_angstrom": [10.5, 10.5, 30.0], "elements": "O Si O O Si O O O O O O O Si Si O O Si Si O O Si O O O O O O Si Si O Si Si O Si Si Si O Si O O O Si Si O O O O O Si Si O O Si Si O O O O O O Si O O O O Si O O O O Si O O O O Hf O O Hf O O O O O O O Hf O O O O O O Hf O O O O Hf O O O Hf Hf O O Hf Hf O O O O O O O O Hf O Hf O Hf Hf O Hf O Hf O Hf O Hf Hf O Hf O O Hf O Hf Hf O O Hf O Hf O Ac O Nb O O O O O O O Nb Nb O O O O Nb O O Ac Nb O O Nb O", "tags": "11101010001001110000010010011111101100010101111100010010000101001011001012222211221111222121212211221211112221111112122212222121211121212221121111111111111111111111111111", "positions_angstrom": [[3.14, 3.259, 10.32], [0.528, 7.119, 12.995], [5.819, 7.741, 12.607], [10.174, 3.996, 5.292], [5.903, 1.753, 13.201], [6.128, 1.006, 5.77], [7.188, 1.293, 12.295], [4.032, 7.667, 8.393], [0.287, 7.834, 7.608], [8.171, 8.088, 7.957], [6.376, 2.274, 14.651], [9.475, 1.37, 5.683], [5.433, 10.312, 6.664], [4.748, 2.994, 10.682], [10.016, 8.716, 9.89], [9.615, 0.374, 11.548], [9.619, 8.668, 8.357], [2.504, 10.096, 6.925], [2.319, 4.42, 5.67], [2.261, 8.677, 6.123], [0.765, 8.012, 6.063], [6.714, 6.734, 9.966], [1.303, 0.606, 6.552], [10.314, 9.224, 5.452], [8.185, 8.666, 11.71], [5.412, 8.695, 6.346], [7.575, 3.194, 5.594], [2.278, 4.255, 9.337], [2.893, 6.533, 11.227], [5.594, 4.285, 10.138], [4.938, 7.376, 13.944], [8.457, 1.522, 11.324], [0.578, 3.938, 9.454], [4.936, 7.294, 7.089], [5.935, 5.667, 10.972], [0.257, 6.735, 16.031], [6.409, 2.52, 7.896], [6.594, 1.3, 8.957], [6.242, 6.45, 7.536], [9.995, 6.066, 12.373], [8.523, 5.543, 8.516], [9.63, 9.249, 11.393], [10.264, 0.127, 6.337], [7.962, 1.217, 9.759], [0.332, 2.329, 14.746], [1.933, 6.45, 12.473], [10.805, 5.191, 15.627], [3.488, 8.076, 13.582], [9.132, 2.937, 6.0], [0.816, 5.0, 5.924], [6.099, 10.469, 8.147], [2.822, 8.172, 10.727], [6.217, 2.586, 6.271], [9.75, 4.507, 8.389], [0.502, 7.518, 14.575], [9.269, 3.171, 7.604], [0.504, 5.069, 7.522], [4.152, 6.164, 6.212], [0.719, 6.55, 5.36], [5.084, 6.001, 14.655], [3.755, 4.588, 6.443], [5.017, 2.8, 12.274], [2.544, 9.824, 8.518], [3.454, 4.271, 8.007], [0.277, 8.61, 12.338], [7.463, 6.754, 8.529], [8.978, 3.028, 11.496], [4.955, 0.45, 13.379], [3.888, 0.28, 6.523], [4.923, 3.544, 5.944], [3.076, 8.542, 9.253], [9.679, 10.195, 7.799], [5.662, 8.612, 14.88], [2.971, 2.003, 22.637], [0.246, 1.995, 22.832], [4.376, 7.244, 23.127], [3.004, 0.246, 24.588], [8.255, 0.247, 24.588], [10.438, 0.129, 19.155], [3.954, -0.264, 18.31], [0.239, 5.491, 22.836], [8.249, 3.746, 24.603], [6.887, 3.7, 20.65], [6.631, 5.469, 18.885], [9.018, 9.024, 18.926], [9.353, 5.42, 19.016], [9.622, 3.742, 23.128], [2.999, 3.743, 24.598], [0.565, 0.24, 24.647], [2.006, 0.056, 13.584], [2.963, 5.489, 22.64], [6.394, 7.531, 17.355], [8.213, 5.489, 22.642], [5.524, 3.733, 19.103], [8.222, 2.005, 22.642], [0.246, 8.99, 22.828], [4.282, 0.46, 20.953], [9.379, 3.766, 21.017], [1.713, 1.994, 24.22], [8.252, 7.242, 24.593], [9.344, 7.263, 20.855], [5.811, 7.249, 24.657], [8.694, 4.644, 12.692], [5.302, 9.092, 16.931], [1.114, 8.801, 19.394], [9.553, 2.014, 19.144], [4.375, 3.746, 23.127], [6.964, 1.997, 24.224], [5.492, 8.994, 22.835], [0.76, -0.176, 17.278], [6.854, 0.334, 20.779], [9.419, 7.068, 16.889], [6.799, 7.219, 20.699], [1.736, 3.696, 20.458], [4.021, 6.995, 20.858], [0.561, 7.243, 24.652], [2.926, 2.04, 20.576], [5.815, 0.246, 24.65], [9.627, 7.24, 23.124], [5.808, 3.746, 24.656], [7.83, 8.999, 20.569], [4.381, 0.248, 23.123], [3.0, 7.242, 24.595], [6.959, 5.495, 24.227], [5.496, 1.998, 22.834], [8.092, 2.006, 20.549], [5.489, 5.497, 22.841], [10.598, 3.852, 19.32], [2.97, 8.993, 22.639], [10.254, 7.322, 18.892], [7.981, 5.501, 20.533], [9.355, 0.169, 20.973], [1.712, 8.99, 24.22], [1.325, 7.386, 17.088], [8.222, 8.993, 22.64], [2.326, 9.062, 17.839], [0.558, 3.741, 24.654], [9.632, 0.242, 23.122], [6.962, 8.994, 24.222], [1.334, 6.001, 19.647], [8.794, 1.498, 16.165], [1.708, 5.49, 24.224], [3.942, 7.809, 17.884], [5.373, 7.059, 19.163], [6.194, 0.403, 16.926], [10.394, 0.012, 15.028], [8.153, 6.955, 14.171], [10.005, 3.405, 15.954], [5.806, 3.517, 17.06], [4.41, 6.11, 11.404], [6.924, 5.233, 12.132], [4.187, 3.84, 20.992], [6.765, 1.911, 18.855], [2.332, 5.804, 9.883], [5.328, 1.642, 9.959], [2.935, 5.453, 20.479], [5.364, 0.494, 19.401], [8.184, 9.865, 14.309], [1.542, 0.935, 19.883], [6.044, 9.146, 19.184], [4.213, 2.148, 19.028], [7.016, 2.089, 16.527], [3.364, 9.665, 15.937], [4.051, 5.28, 18.942], [7.098, 5.629, 16.142], [3.543, 9.895, 14.106], [8.635, 4.11, 14.483], [8.316, 3.642, 17.008], [7.429, 8.44, 13.495], [0.614, 3.334, 17.479]]}, "run_times": ["melt and quench of 2 cells with the learned potential PET-MAD, 64 runs (170 atoms): 3,037 to 6,193 s each on 4 vCPUs (AMD EPYC, Intel Xeon).", "r²SCAN relaxation, 128 runs (170 atoms): 350 to 2,711 s each on 16 vCPUs (AMD EPYC, Intel Xeon).", "HSE06 single point, 4 runs (170 atoms): 1,071 to 3,193 s each on 16 vCPUs (AMD EPYC, Intel Xeon)."]}